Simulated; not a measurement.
{"formula": "Ta2WMo8", "space_group": "C2/m", "property": "relaxed structure and formation energy", "method": {"name": "r²SCAN", "program": "dft", "known_error": "On alloys and other crystals with few anions or none in our tests, it missed measured formation enthalpies by 0.05 eV per atom and volumes by 1.5% on average. Its competing phases and elements may have used any of our builds. Put on one zero, their energies agreed within 0.13 meV per atom in nine of ten, but about one magnetic run in fifty ended in another state."}, "notes": ["A learned potential took the relaxation's first steps, and DFT finished it. No distortion of lower symmetry was looked for, except any that an order of spins or orbitals brings, so the crystal may be unstable against one.", "The values with spin–orbit coupling rest on a further run, with no atom moved. All the others leave it out.", "The hull is built from a list of measured and predicted phases of these elements, in the same method. Most of those were relaxed by a learned potential and then loosely by DFT, which in a few left the potential's cell as it was.", "In our tests the cohesive energies of 22 transition metals missed by 0.4 eV per atom on average, and a compound carries its elements' errors in proportion.", "The states at the Fermi level are averaged over about 0.1 eV.", "A label such as Mo1 counts that element's sites, in the structure's order.", "The formation energy is relative to bcc Ta, bcc W and bcc Mo.", "Our list of phases has no other structure of this formula, so none was compared."], "structure": {"cell": {"a": 16.206, "b": 3.173, "c": 7.115, "beta": 105.45}, "sites": [["Ta", "4i", 0.2744, 0, 0.3595], ["W", "2a", 0, 0, 0], ["Mo", "4i", 0.0889, 0, 0.4512], ["Mo", "4i", 0.18, 0, 0.9119], ["Mo", "4i", 0.3652, 0, 0.8218], ["Mo", "4i", 0.4555, 0, 0.2735]], "relaxed_in": "r²SCAN", "before_relaxation": {"source": "a calculated one from the Alexandria database", "space_group": "C2/m", "cell": {"a": 16.299, "b": 3.186, "c": 7.139, "beta": 105.37}, "sites": [["Ta", "4i", 0.2743, 0, 0.3596], ["W", "2a", 0, 0, 0], ["Mo", "4i", 0.0891, 0, 0.4516], ["Mo", "4i", 0.1801, 0, 0.9118], ["Mo", "4i", 0.3651, 0, 0.8215], ["Mo", "4i", 0.4556, 0, 0.2735]]}}, "values": {"formation_energy_eV_per_atom": -0.083, "energy_above_hull_meV_per_atom": 24, "cohesive_energy_eV_per_atom": 6.35, "band_gap_eV": 0.0, "states_at_fermi_level_per_eV_per_atom": 0.46, "unenhanced_sommerfeld_coefficient_mJ_per_K2_per_mol_of_atoms": 1.07, "density_g_per_cm3": 12.37, "volume_Å3_per_atom": 16.03, "magnetic_order": "none", "formation_energy_with_spin_orbit_eV_per_atom": -0.083, "band_gap_with_spin_orbit_eV": 0.0, "states_at_fermi_level_with_spin_orbit_per_eV_per_atom": 0.45, "dimensions_of_bonding": 3, "is_polar": false, "nearest_neighbours_Å": {"Mo–Mo": 2.71, "W–Mo": 2.72, "Ta–Mo": 2.75}, "neighbours": {"Ta": "10 Mo (6 at 2.75 to 2.78 and 4 at 3.14 to 3.24 Å) and 4 Ta (2 at 2.83 and 2 at 3.17 Å)", "W": "12 Mo (8 at 2.72 to 2.75 and 4 at 3.14 to 3.15 Å) and 2 W at 3.17 Å", "Mo1": "10 Mo (6 at 2.71 to 2.76 and 4 at 3.14 to 3.22 Å), 3 Ta (2 at 2.77 and 1 at 3.24 Å) and 1 W at 3.15 Å", "Mo2": "10 Mo (6 at 2.72 to 2.78 and 4 at 3.17 to 3.23 Å), 3 Ta (2 at 2.75 and 1 at 3.14 Å) and 1 W at 3.14 Å", "Mo3": "9 Mo (4 at 2.72 to 2.76 and 5 at 3.16 to 3.23 Å), 2 W at 2.72 Å and 3 Ta (2 at 2.78 and 1 at 3.23 Å)", "Mo4": "11 Mo (6 at 2.71 to 2.76 and 5 at 3.16 to 3.17 Å), 2 W at 2.75 Å and 1 Ta at 3.15 Å"}, "lowest_mixture_of_other_formulas": [{"formula": "TaMo4", "space_group": "I4/mmm", "share_of_atoms": 0.769, "formation_energy_eV_per_atom": -0.115, "structure_is_from": "Alexandria"}, {"formula": "TaW5Mo6", "space_group": "Immm", "share_of_atoms": 0.168, "formation_energy_eV_per_atom": -0.059, "structure_is_from": "Alexandria"}, {"formula": "Ta2W3Mo4", "space_group": "P-3m1", "share_of_atoms": 0.063, "formation_energy_eV_per_atom": -0.131, "structure_is_from": "Alexandria"}], "energy_above_that_mixture_meV_per_atom": 24}, "notes_on_the_results": {"notes": ["No lower state came from starting with parallel spins."]}, "run_times": {"relaxation_and_ground_state": ["The learned potential PET-MAD, first guess at the structure, which DFT may not use (11 atoms): 19 s on 4 vCPUs (AMD EPYC).", "r²SCAN single point, 2 runs (11 atoms): 11 s (192 k-points, light settings) and 16 s (60 k-points, spin-polarised) on 4 vCPUs (AMD EPYC).", "r²SCAN single point, 3 runs (11 atoms): from 8 s (192 k-points, spin-polarised, light settings) to 15 s (560 k-points) on 16 vCPUs (AMD EPYC), summing to 31 s.", "r²SCAN relaxation, 2 runs (11 atoms): 11 s (240 k-points, 7 steps) and 27 s (560 k-points, 4 steps) on 16 vCPUs (AMD EPYC).", "r²SCAN single point with band energies (11 atoms, 288 k-points, bands at 386 k-points): 17 s on 16 vCPUs (AMD EPYC).", "r²SCAN single point with density of states (11 atoms, 108 k-points, 864-point k-mesh for the density of states): 11 s on 16 vCPUs (AMD EPYC).", "r²SCAN+SOC single point with density of states (11 atoms, 108 k-points, 864-point k-mesh for the density of states): 44 s on 16 vCPUs (AMD EPYC).", "Together these used 41 vCPU-minutes."]}}